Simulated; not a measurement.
{"step": "SiBr3Cl* → SiBr3* + Cl*", "face": "TaSi₂(10-12)", "about": "Part of a network of reactions for the thermal atomic layer deposition of TaSi2 on itself. The slab was cut from the crystal at rev-vdW-DF2's lattice (a = 4.800, c = 6.586 Å), and is 7.6 Å thick, with its lowest 52% of atoms held and Si outermost. In rev-vdW-DF2 it had the lowest surface energy of 24 endings of 6 low-index faces that aren't polar, each in its smallest cell, at chemical potentials midway between those of the film's equilibria with its two neighbouring solids. In rev-vdW-DF2's tests of this slab with Cl, CO and an adatom, a finer k-mesh than the energies' moved an energy of adsorption by up to 0.009 eV (0.6%), a wider cell (where the site was the same) by 0.01 eV (0.7%), and more held layers by 0.06 eV (3.8%), where the percentages are of those energies' mean size.", "method": "Plane-wave PAW DFT in our DFT code. rev-vdW-DF2 made the structures and vibrations, from starts that learned potentials proposed, and r²SCAN+rVV10, optB88-vdW and RPBE are single points on those structures. optB88-vdW is close kin to rev-vdW-DF2, so their agreement shows little, and RPBE has no dispersion, so it binds large fragments too weakly. A star marks what is adsorbed. Each fragment is alone in its cell on a clean face, where a film that grows is crowded and rough. Energies are electronic, with no zero-point energy unless they say so. The slab is Ta27Si60, with its lowest 45 atoms held, in a cell of 1.53 nm² by 27.5 Å, with a dipole correction. Its k-mesh is 2×2 shifted for structures and 3×3 shifted for energies, which are extrapolated from a Gaussian smearing of 0.2 eV. Each energy had a search for lower electronic states. rev-vdW-DF2's also tested for a magnet, and the other methods have spin only where it found one. Wavenumbers are with the slab held still, so by the reduced mass the stretch of a bond to one of its atoms is too low, by up to about half where that atom is much the lighter. Reactants and products are each at their lowest found, and apart, from runs that aren't among those timed here. For a metal complex that any cycle doses, a whole silane, H2, O2, O3 and N2O, that is only among the forms in which it lands from the gas. Free molecules and solids were relaxed in rev-vdW-DF2 too, in cells and meshes of their own, and each method has one cutoff for them and the slab. Atoms count as bonded within 1.22 times the sum of their covalent radii plus 0.1 Å, and hollows of different stacking aren't told apart.", "search": "The learned potential PET-MAD began 36 scans and 80 guesses with the bonds half made, and refined the lowest, which it also tried at 24 other places. Another learned potential climbed from 32 copies of the lowest tops. DFT tried 1 of the lowest paths, and a lower one may exist. Moves between sites and conformers are taken to be faster than the step. One calculator jumped between all these structures, which is the likely cause of any warning on its trajectory's energy.", "known_errors": ["Against 15 barriers of small molecules on Ru, Rh, Ir and NiAl, derived from measurements (three are those of functionals that match molecular beams, one of them RPBE), the mean absolute error was 0.41 eV (46% of the mean size) in rev-vdW-DF2, 0.50 (55%) in r²SCAN+rVV10, 0.35 (39%) in optB88-vdW and 0.16 (18%) in RPBE. On average rev-vdW-DF2 put the 7 from the gas 0.56 eV (77%) too low, the 5 splittings on the surface 0.29 eV (31%) too low and the 3 recombinations 0.28 eV (22%) too high. In rev-vdW-DF2, 29 differences between them of over 0.2 eV (0.87 on average) were 58% off, and 86% had the right sign. So rev-vdW-DF2 missed our pass mark (0.2 eV and 25%, with differences under 50% off and 85% right in sign). RPBE met it. Trends between faces are barely tested. No measured case had a halogen, a precursor or a large ligand, or was on Mo or a silicide.", "A random 162 steps were searched again on PET-MAD alone, about three times as hard and from another seed. In rev-vdW-DF2 its top was over 0.1 eV lower (about 14% of a typical barrier) in 24, and that much higher in 11. Only 10 of the lower ones were converged saddles that lead to the products, and those were at most 0.5 eV lower.", "As a test of the program alone, VASP made r²SCAN+rVV10 single points on the same structures for 1099 steps of smaller fragments without spin. Its barriers differed from our DFT code's by a mean 0.004 eV (0.6% of their mean size), and by at most 0.03."], "outcome": "On the lowest proposed path DFT couldn't converge this step's saddle, so the barrier is only an estimate, which may be too high or too low. The top is no stationary point: DFT relaxed it with its reacting coordinates held where PET-MAD's path was highest, and with springs on any other bond within the adsorbate that was about to part. ", "reaction_energy_eV": {"rev-vdW-DF2": -1.26, "r²SCAN+rVV10": -1.21, "optB88-vdW": -1.11, "RPBE": -0.69, "range": "0.57 eV, 53% of their mean size (0.15 eV without RPBE)", "signs": "agree"}, "in_rev-vdW-DF2": {"apart": {"SiBr3Cl*": "no bond to the slab", "SiBr3*": "Si to 1 Ta; Br to 1 Ta", "Cl*": "Cl to 1 Si and 1 Ta"}, "at_the_top": {"bonds_to_the_slab_Å": {"Cl1–Ta(s)": [2.77]}, "own_bonds_Å": {"Cl1–Si2": 2.17, "Si2–Br3": 2.26, "Si2–Br4": 2.25, "Si2–Br5": 2.25}, "bader_charge_e": -0.3, "bader_charges_e": {"Cl1": -0.73, "Si2": 2.25, "Br3": -0.61, "Br4": -0.61, "Br5": -0.6}, "work_function_eV": {"clean": 4.94, "with_it": 5.17}, "d_band_centre_of_the_bonded_atoms_when_clean_eV": 0.61, "largest_move_of_a_slab_atom_Å": 0.12, "wavenumbers_cm-1": "88i 16 22 28 43 60 80 86 124 135 184 211 348 425 433", "structure_Å": "Cl1 0.00 0.00 1.57; Si2 0.93 1.67 2.59; Br3 0.61 0.80 4.65; Br4 -0.36 3.51 2.69; Br5 3.14 2.10 2.69; Ta(s) 0.57 -0.17 -1.13"}}, "notes": ["SiBr3Cl* is taken as it lands from the gas, with no full bond from its Si to the slab. A form with one may be much lower, and may be the one in which it lands on another face.", "In RPBE the reactant lies above the free molecule at this structure, so that method's rates here mean little."], "run_times": ["a search for a fragment's poses with the learned potential PET-MAD (92 atoms): 614 s on 16 vCPUs (AMD EPYC).", "a search for a step's saddles with the learned potential PET-MAD (92 atoms): 4,764 s on 16 vCPUs (AMD EPYC).", "rev-vdW-DF2 search for a saddle and its ends in our DFT code, with the learned potential PET-MAD choosing the steps, 2 runs (92 atoms): 1,132 to 3,659 s each on 16 vCPUs (AMD EPYC).", "rev-vdW-DF2 relaxation of a slab in our DFT code (87 atoms): 36 s on 16 vCPUs (AMD EPYC).", "rev-vdW-DF2 single point on a slab in our DFT code, with a search for lower electronic states, 3 runs (87 to 92 atoms): 43 to 578 s each on 16 vCPUs (AMD EPYC).", "r²SCAN+rVV10 single point on a slab in our DFT code, with a search for lower electronic states, 2 runs (87 to 92 atoms): 230 to 309 s each on 16 vCPUs (AMD EPYC).", "optB88-vdW single point on a slab in our DFT code, with a search for lower electronic states, 2 runs (87 to 92 atoms): 90 to 106 s each on 16 vCPUs (AMD EPYC).", "RPBE single point on a slab in our DFT code, with a search for lower electronic states, 2 runs (87 to 92 atoms): 57 to 67 s each on 16 vCPUs (AMD EPYC).", "searches for saddles and their ends with a learned potential, and not DFT (92 atoms): 13 s on one shared H100.", "rev-vdW-DF2 force constants of an adsorbate by finite differences in our DFT code (92 atoms): 504 s on 16 vCPUs (AMD EPYC)."]}